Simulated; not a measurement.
{"formula": "Sr3Ag2Bi4", "space_group": "C2/m", "property": "orbital make-up of the electronic states", "method": {"name": "r²SCAN+rVV10, with Löwdin's projections of the states", "program": "our DFT code", "known_error": "In our tests on 61 crystals, our DFT code and VASP agreed within 0.05 eV on a centre and 1 point on a share nine times in ten, but another choice of orbitals often changes a share by 10 to 60% of itself, and typically moves a centre by 0.1 eV, or by 0.3 for an early metal's d and 0.7 for a metal's p."}, "notes": ["Our DFT code projects the states on free atoms' orbitals, made orthogonal by Löwdin's method, and our own script averages over energy, so counts and shares are approximate.", "A shell's centre is the mean energy of the middle 80% of its filled states, over all its element's atoms, and its marks are the means around their 10% and 90% points. Its count includes its share of the bonds, so a formally empty shell has one too.", "Energies are from the Fermi level, and states are counted down to −12 eV, or −17 for Bi 6s and Bi 6p. A shell may have gaps between its marks, so its centre is a mean and needn't be a level. Weight in a distant band can pull a mark far out, and the centre too.", "Densities of states are of both spins, and are converged to about 5%, except beside narrow peaks and in dips. Those at the Fermi level are averaged over about 0.1 eV, so beside a steep edge they take in its tail.", "The rest of the states lies in shells that aren't named, such as most elements' outer s, or in no orbital, as between the atoms. Most metals' empty p shells aren't projected on, so their neighbours' counts and shares take in part of that weight.", "The empty d shell of Sr is projected on for the shares, and not for the counts.", "The d shell of Sr is wide enough to take in part of the neighbours' states, so its weight at the Fermi level can be too high.", "These states are calculated without spin–orbit coupling, which would split Bi 6p."], "caution": "The crystal's structure or ground state is in some doubt; see the notes after the results.", "values": {"filled_shells": {"Ag 4d": {"electrons_per_atom": 9.9, "centre_eV": -5.2, "lower_mark_eV": -5.7, "upper_mark_eV": -4.2}, "Bi 6s": {"electrons_per_atom": 1.9, "centre_eV": -11.13, "lower_mark_eV": -12.0, "upper_mark_eV": -7.9}, "Bi 6p": {"electrons_per_atom": 4.2, "centre_eV": -2.51, "lower_mark_eV": -4.8, "upper_mark_eV": -0.8}}, "states_at_the_fermi_level_per_eV_per_atom": 0.088, "mean_states_per_eV_per_atom_in_ranges_from_the_fermi_level": {"−1.5 to 0 eV": 0.37, "−0.3 to 0 eV": 0.18, "0 to 0.3 eV": 0.25, "0 to 1.5 eV": 0.43}, "shares_at_the_fermi_level_percent": {"Bi 6p": 63, "Sr 4d": 23, "Bi 6s": 3, "Ag 4d": 3, "the rest": 7}, "states_at_the_fermi_level_per_eV_per_atom_of_its_element": {"Sr 4d": 0.061, "Ag 4d": 0.013, "Bi 6s": 0.007, "Bi 6p": 0.13}}, "structure": {"cell": {"a": 12.883, "b": 4.785, "c": 9.503, "beta": 107.19}, "sites": [["Sr", "2a", 0, 0, 0], ["Sr", "4i", 0.3753, 0, 0.3096], ["Ag", "4i", 0.2891, 0, 0.6044], ["Bi", "4i", 0.0797, 0, 0.3755], ["Bi", "4i", 0.2941, 0, 0.9161]], "relaxed_in": "r²SCAN+rVV10", "starting_structure": "a calculated one from the Alexandria database"}, "ground_state": {"method": "r²SCAN+rVV10", "program": "our DFT code", "energy_above_hull_meV_per_atom": 72, "magnetic_order": "none"}, "notes_on_the_results": {"notes": ["Within 1.5 eV of the Fermi level the density of states, per eV and atom and averaged over about 0.1 eV, is highest (0.61) at +1.40 eV. Within 1.5 eV of the Fermi level it is lowest (0.071) at +0.05 eV.", "The remaining notes are on the crystal's structure and ground state.", "The ground state's bands, in r²SCAN+rVV10, touch or overlap only slightly, and that functional can close a real gap."]}, "run_times": {"this_property": ["Our DFT code, r²SCAN+rVV10 single point with density of states, 2 runs (9 atoms, 256 k-points, 1,800-point k-mesh for the density of states): 53 to 62 s each on 16 vCPUs (AMD EPYC).", "Of these, the runs added for the analysis of the shells (methods run: r²SCAN+rVV10) used 17 vCPU-minutes.", "Of these, the runs added for the analysis of the Fermi level (methods run: r²SCAN+rVV10) used 14 vCPU-minutes.", "A calculation may also rest on runs that weren't added for it."]}}